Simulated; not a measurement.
{"compound": "Ga(dmae)2Cl", "formula": "C8H20ClGaN2O2", "g_per_mol": 281.4, "ligands_with_charges_guessed_from_their_bond_lengths": {"dmae": "CN(C)CC[O-], bound by 1 N and 1 O", "Cl": "[Cl-], bound by 1 Cl"}, "crystal": "The start is a measured structure (at 150 K, Basharat et al., 2008, doi:10.1039/b801579a; COD 7051963). Some of its sites were disordered, and only one of each was kept. As it's used here, it's in Pna2_1 and is made of molecules, with 4 C8H20ClGaN2O2 in a primitive cell.", "method": "Plane-wave PAW DFT in VASP 6.6.1, at 520 eV, without spin–orbit coupling. rev-vdW-DF2 relaxed the crystal, with its cell and in its starting symmetry unless a mode at Γ proved clearly unstable, and the free molecule. r²SCAN-D4, r²SCAN+rVV10 and, in all but the dearest crystals, PBE0-D4 are single points on those structures. The compound is taken to stay this crystal and to evaporate whole: melting, other crystal forms, the loss of a ligand and decomposition weren't calculated, so a value doesn't show that it can be sublimed. Each molecule is in a cube that keeps it over 9 Å from its images, with a dipole correction. The crystal's k-mesh is 2×2×2 for its energies, in a primitive cell of 9.3×10.6×12.3 Å, and repeats over at least 10.5 Å for its relaxation. PBE0's exact exchange is cut off at 7 Å in both phases. No larger or smaller molecule was tried in the vapour. Every method shares rev-vdW-DF2's harmonic vibrations. The crystal has no thermal expansion or disorder, which overstates the entropy of sublimation and the pressure. The gas is ideal, with one conformer and any mirror image. Above its melting point the real pressure is the liquid's, which is lower. The vibrations come from finite differences, of 0.015 Å in the gas and 0.015 Å in the crystal, in a cell of 272 atoms at one k-point, with Phonopy and no dipole–dipole correction. Imaginary modes count as real, and none as under 8 cm⁻¹. By our own approximation, each group that can turn has a weak further spring, so that its entropy tends to a free rotor's and doesn't grow without limit.", "known_errors": ["In a check against measurements, rev-vdW-DF2 met our marks for enthalpies and temperatures, but missed our mark for changes between like compounds. They're mostly halides, carbonyls, cyclopentadienyls and β-diketonates, with no amide or alkoxide. Some vibrations, single points and gases' shapes were redone after its first scores.", "On 69 measured crystals the enthalpy's mean error was 13% in rev-vdW-DF2, 13% in r²SCAN-D4, 19% in r²SCAN+rVV10 and 11% in PBE0-D4, with biases of +8%, +3%, +17% and +3%. Part of that is the measurements', as two of one compound differ by 13% on average, in the 39 that have several. In rev-vdW-DF2 the change between 92 like pairs was off by 14 kJ/mol (81% of its mean size), with the right sign in 40 of the 53 changes of 10 kJ/mol or more.", "On 29, the kelvins at which a measured pressure is reached were off by 8%, 12%, 8% and 12%, in that order of methods, and the pressures by a mean 1.0, 1.6, 1.0 and 1.7 powers of ten. For the 16 metal-organics, hypothetical packings included, log10 of the calculated pressure over the measured one averaged +1.2, +1.9, +0.1 and +2.4, and 9 M(acac)3's entropies of sublimation were 12 to 20% too high, which r²SCAN+rVV10's high enthalpies offset.", "Hypothetical packings were off by 24% in 25 enthalpies and 15% in 6 temperatures, in rev-vdW-DF2. The worst temperature, ZrBr4's, was off by -44%.", "A second DFT program, our DFT code, repeated 44 early crystals' static energies on the same structures. It differed by a mean 1.5% in r²SCAN+rVV10, but was always lower in rev-vdW-DF2: by 4 to 7% for compounds with carbon, and by up to 18% for halides.", "In small crystals, 680 eV (six tested) or finer grids (five) moved the static energies by 0.6% at most. Another 3 Å on the least vacuum and the mesh's least repeat (eleven) moved them by up to 0.3%, or 2% in SbI3. A larger cell for the vibrations moved six crystals' entropies by up to 1.6%, and their lowest optical modes by up to 7%, but in 39 whose first cell had forces of over 0.04 eV/Å it moved the entropy by up to 6%, and in 17 of those a low mode by 10 to 58%. ", "For a random 30 early molecules of over 35 atoms, a longer search of the gas's shapes, from another seed, gained at most 0.6 kJ/mol (0.3% of the static energy). "], "spin": {"net_unpaired_electrons": "0", "about": "No other spin of the crystal's own molecule was calculated."}, "sublimation": [{"change": "Ga(dmae)2Cl, crystal → Ga(dmae)2Cl, gas", "static_energy_kJ_per_mol": {"rev-vdW-DF2": 109.3, "r²SCAN-D4": 101.7, "r²SCAN+rVV10": 113.0, "PBE0-D4": 98.6, "range": "14.4 kJ/mol, 14% of their mean size"}, "enthalpy_at_298_K_kJ_per_mol": {"rev-vdW-DF2": 103.8, "r²SCAN-D4": 96.1, "r²SCAN+rVV10": 107.4, "PBE0-D4": 93.1, "range": "14.3 kJ/mol, 14% of their mean size"}, "entropy_at_298_K_and_1_bar_J_per_mol_K": 206, "zero_point_change_kJ_per_mol": -3.5}], "vapour_pressure_over_the_crystal": {"°C": [25, 75, 125, 175], "log10_Pa": {"r²SCAN-D4": [-1.1, 1.3, 3.1, 4.5], "r²SCAN+rVV10": [-3.1, -0.4, 1.6, 3.2], "PBE0-D4": [-0.6, 1.8, 3.5, 4.8]}, "K_at_which_it_is_133_Pa_(1_Torr)": {"rev-vdW-DF2": 399, "r²SCAN-D4": 369, "r²SCAN+rVV10": 413, "PBE0-D4": 357, "range": "56 K, 15% of their mean size"}}, "parts_of_the_first_static_energy_kJ_per_mol": {"parting_the_rigid_molecules_in_rev-vdW-DF2": 112.8, "their_relaxing_in_the_gas_in_rev-vdW-DF2": -3.5, "the_D4_term_of_r²SCAN-D4": 57.5, "the_D4_term_of_PBE0-D4": 92.6}, "in_rev-vdW-DF2": {"mean_bonds_Å": {"measured": {"Ga–Cl": 2.243, "Ga–O": 1.841, "Ga–N": 2.14}, "relaxed_crystal": {"Ga–Cl": 2.282, "Ga–O": 1.871, "Ga–N": 2.159}, "gas": {"Ga–Cl": 2.238, "Ga–O": 1.865, "Ga–N": 2.183}}, "crystal": {"density_g_per_cm3": 1.542, "short_contacts_between_molecules_Å": {"H···H": 2.04, "O···H": 2.38, "Cl···H": 2.76, "Ga···C": 4.32}, "lowest_optical_modes_at_Γ_cm-1": "25 32 36 40 40 43 43 44 49 53 53 56", "space_group": "Pna2_1", "hall_symbol": "P 2c -2n", "cell_Å_and_degrees": [9.285, 12.285, 10.631, 90.0, 90.0, 90.0], "fractional_sites": "Ga 0.3286 0.4850 0.5689; Cl 0.2365 0.4212 0.7538; O 0.4793 0.5840 0.5917; O 0.2297 0.4227 0.4333; N 0.4980 0.3656 0.5517; N 0.1777 0.6174 0.5472; C 0.6171 0.5367 0.6106; C 0.0990 0.4745 0.4010; C 0.4597 0.2542 0.5909; C 0.5512 0.3631 0.4203; C 0.1468 0.6779 0.6642; C 0.2284 0.6946 0.4500; C 0.6046 0.4148 0.6383; C 0.0505 0.5559 0.5022; H 0.6715 0.5753 0.6919; H 0.6857 0.5500 0.5265; H 0.0124 0.4133 0.3900; H 0.1091 0.5164 0.3086; H 0.5548 0.2003 0.5857; H 0.3750 0.2239 0.5274; H 0.4183 0.2556 0.6877; H 0.6451 0.3080 0.4130; H 0.5824 0.4449 0.3890; H 0.4643 0.3334 0.3592; H 0.0617 0.7393 0.6479; H 0.2460 0.7191 0.6949; H 0.1136 0.6201 0.7372; H 0.1457 0.7573 0.4321; H 0.2519 0.6511 0.3622; H 0.3280 0.7333 0.4833; H 0.7101 0.3735 0.6303; H 0.5628 0.4026 0.7345; H 0.0065 0.5119 0.5841; H 0.9667 0.6113 0.4651"}, "gas": {"Ga(dmae)2Cl": {"search": "The learned potential OrbMol-v2 relaxed 16 shaken starts, with any groups turned, and no other isomer tried. DFT relaxed the shape that it has in the crystal's start, and the potential's lowest. They ended within 0.3 kJ/mol.", "ligand_atoms_at_bonding_distance": "Ga has 1 Cl and 2 N and 2 O", "dipole_D": 2.59, "symmetry_within_0.3_Å": {"symmetry_number": 2, "is_chiral": true}, "lowest_modes_cm-1": "46 66 80 101 140 152 153 165 190 204 207 224", "structure_Å": "Ga 0.005 -0.027 -0.034; Cl 0.282 -1.409 -1.772; O 1.202 1.404 -0.008; O -1.378 -0.524 1.114; N -1.329 1.405 -1.001; N 1.266 -1.091 1.396; C 0.846 2.525 -0.784; C -1.055 -1.480 2.098; C -2.317 0.800 -1.909; C -2.017 2.199 0.038; C 2.491 -1.669 0.817; C 1.613 -0.179 2.505; C -0.324 2.209 -1.728; C 0.308 -2.133 1.824; H 1.705 2.853 -1.400; H 0.581 3.380 -0.126; H -1.820 -2.281 2.120; H -1.054 -1.012 3.105; H -2.922 1.583 -2.405; H -2.978 0.143 -1.328; H -1.796 0.199 -2.664; H -2.569 3.039 -0.424; H -1.284 2.598 0.751; H -2.707 1.544 0.582; H 3.052 -2.238 1.581; H 3.120 -0.854 0.433; H 2.222 -2.329 -0.016; H 2.109 -0.737 3.320; H 0.705 0.299 2.895; H 2.277 0.604 2.121; H -0.775 3.135 -2.136; H 0.033 1.589 -2.566; H 0.218 -2.844 0.987; H 0.683 -2.676 2.714"}}}, "run_times": ["r²SCAN single point on a molecule, to choose its spin, in VASP (34 atoms): 51 s on 16 vCPUs (Intel Xeon).", "rev-vdW-DF2 relaxation of a crystal and its cell in VASP (136 atoms): 654 s on 16 vCPUs (AMD EPYC).", "rev-vdW-DF2 force constants of a crystal by finite differences in VASP, 9 runs (272 atoms): 2,526 to 4,130 s each on 32 vCPUs (AMD EPYC, Intel Xeon).", "phonons and free energies from the force constants, in Phonopy (136 atoms): 6 s on 4 vCPUs (Intel Xeon).", "single points on a crystal, up to r²SCAN+rVV10, in VASP (136 atoms): 331 s on 16 vCPUs (Intel Xeon).", "single points on a crystal, up to PBE0, in VASP (136 atoms): 3,959 s on 16 vCPUs (AMD EPYC).", "rev-vdW-DF2 single point on a molecule in its crystal's shape, in VASP (34 atoms): 91 s on 16 vCPUs (Intel Xeon).", "a search of a molecule's shapes, with the learned potential OrbMol-v2 (34 atoms): 43 s on 8 vCPUs (AMD EPYC).", "rev-vdW-DF2 relaxation of a molecule in VASP, 2 runs (34 atoms): 288 to 405 s each on 16 vCPUs (AMD EPYC).", "rev-vdW-DF2 force constants of a molecule by finite differences in VASP, 3 runs (34 atoms): 1,182 to 1,500 s each on 16 vCPUs (AMD EPYC, Intel Xeon).", "single points on a molecule, up to r²SCAN+rVV10, in VASP (34 atoms): 312 s on 16 vCPUs (AMD EPYC).", "single points on a molecule, up to PBE0, in VASP (34 atoms): 214 s on 16 vCPUs (AMD EPYC)."]}